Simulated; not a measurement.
{"material": "amorphous Ta₀.₇Hf₀.₃O₂.₃₅ on 4H-SiC", "family": "amorphous insulators on GaN and silicon carbide", "design": {"channel": "4H-SiC", "host": "Ta", "guest": "Hf", "share": 0.3, "nitrogen": 0}, "what": "one periodic stack of amorphous Ta₀.₇Hf₀.₃O₂.₃₅ and 4H-SiC(0001), with two interfaces", "formula": "Hf8Ta18C120H24O73Si120", "method": "Quenched from the melt with the learned potential PET-MAD, and partly relaxed in r²SCAN with the channel's inner planes held. The barriers use this stack's line-up, HSE06 edges for the channel, and dielectric-dependent PBE0 edges for the vibrating glass. The channel is two mirrored halves, whose backs are capped with hydrogen and face each other across a gap.", "check_against_measurements": {"summary": "Barriers for holes were compared with 18 photoemission values from three groups, mostly of simple oxides on GaN. A change of insulator within one group's values was 0.63 eV off, against 1.03 eV for predicting no change, but among the metal oxides alone it was hardly better than predicting no change. Barriers for electrons failed the same check (1.6 eV off, no better than no change), and oxynitrides, the interface's own dipole and the other properties are unchecked.", "properties": {"barrier for holes": {"bar": "missed, with an error in a change of 0.63 eV, where 0.5 was allowed and predicting no change gives 1.03", "least_change_taken_as_resolved": "0.65 eV"}}, "failed": {"barrier for electrons": "an error in a change of 1.63 eV, against a bar of 0.50 and 1.60 for predicting no change"}}, "known_limit": "Against 12 measured cases on GaN and SiC, ten of this method's conduction edges were within about 0.8 eV, as often high as low. MgO's was about 3 eV too low, and that of an oxide of Al and Ti 1.5 eV too high. So a change in the barrier for electrons between insulators was no better than predicting none.", "caveats": ["By our own rule, a cell is partly crystallised if its cations' strongest Bragg peak is over half a perfect crystal's. Glassy ones have 0.15 to 0.4 of it, and some lie between.", "The hybrid's gaps of these glasses can miss those of real films by about 2 eV either way. Silica's is 9.9 eV against a measured 8.9 (Afanas'ev and Stesmans, 2000), and MgO's barriers on GaN are 2.3 eV for holes and 0.1 for electrons, against a measured 1.2 and 2.8 (Supardan and colleagues, 2019)."], "quench_ps": 13.8, "partly_crystallised": false, "strongest_bragg_peak_of_the_cations": 0.34, "barriers_ev": {"electrons": 0.655, "holes": 1.954}, "r2scan_gap_at_one_k_point_ev": 2.774, "largest_force_left_ev_angstrom": 0.091, "structure_from_learned_potential": {"lattice_angstrom": [[9.228, 5.328, 0.0], [-9.228, 5.328, 0.0], [0.0, 0.0, 44.34]], "sites_fractional": [["Si", 0.9957, 0.4972, 0.6167], ["Si", 0.1683, 0.8345, 0.6204], ["Si", 0.0029, 0.0034, 0.6175], ["Si", 0.1645, 0.3405, 0.617], ["Si", 0.3348, 0.6724, 0.6201], ["Si", 0.3322, 0.174, 0.6188], ["Si", 0.4992, 0.5027, 0.6185], ["Si", 0.6698, 0.8373, 0.6168], ["Si", 0.4981, 0.0045, 0.6186], ["Si", 0.6663, 0.335, 0.618], ["Si", 0.8322, 0.663, 0.6183], ["Si", 0.835, 0.1705, 0.6164], ["C", 0.1665, 0.6675, 0.6053], ["C", 0.3308, 0.004, 0.6047], ["C", 0.1669, 0.172, 0.6039], ["C", 0.3344, 0.5058, 0.6044], ["C", 0.5004, 0.8374, 0.6044], ["C", 0.5, 0.3362, 0.6044], ["C", 0.6675, 0.6679, 0.6039], ["C", 0.8359, 0.0029, 0.6037], ["C", 0.6658, 0.1683, 0.6041], ["C", 0.8313, 0.4991, 0.6028], ["C", 0.0006, 0.8335, 0.6054], ["C", 0.9987, 0.3352, 0.6018], ["Si", 0.1671, 0.6671, 0.562], ["Si", 0.3325, 0.0006, 0.5619], ["Si", 0.1669, 0.1676, 0.5613], ["Si", 0.3337, 0.5016, 0.5616], ["Si", 0.4995, 0.8337, 0.5616], ["Si", 0.4999, 0.3337, 0.5615], ["Si", 0.6667, 0.6665, 0.5614], ["Si", 0.8339, 0.0004, 0.561], ["Si", 0.6662, 0.1669, 0.5614], ["Si", 0.8327, 0.4996, 0.5609], ["Si", 0.0003, 0.8331, 0.5619], ["Si", 0.9998, 0.3338, 0.5603], ["C", 0.1667, 0.5, 0.5472], ["C", 0.3333, 0.8333, 0.5472], ["C", 0.1667, 1.0, 0.5472], ["C", 0.3333, 0.3333, 0.5472], ["C", 0.5, 0.6667, 0.5472], ["C", 0.5, 0.1667, 0.5472], ["C", 0.6667, 0.5, 0.5472], ["C", 0.8333, 0.8333, 0.5472], ["C", 0.6667, 1.0, 0.5472], ["C", 0.8333, 0.3333, 0.5472], ["C", 0.0, 0.6667, 0.5472], ["C", 0.0, 0.1667, 0.5472], ["Si", 0.1667, 0.5, 0.5045], ["Si", 0.3333, 0.8333, 0.5045], ["Si", 0.1667, 1.0, 0.5045], ["Si", 0.3333, 0.3333, 0.5045], ["Si", 0.5, 0.6667, 0.5045], ["Si", 0.5, 0.1667, 0.5045], ["Si", 0.6667, 0.5, 0.5045], ["Si", 0.8333, 0.8333, 0.5045], ["Si", 0.6667, 1.0, 0.5045], ["Si", 0.8333, 0.3333, 0.5045], ["Si", 0.0, 0.6667, 0.5045], ["Si", 0.0, 0.1667, 0.5045], ["C", 0.1667, 0.6667, 0.4903], ["C", 0.3333, 0.0, 0.4903], ["C", 0.1667, 0.1667, 0.4903], ["C", 0.3333, 0.5, 0.4903], ["C", 0.5, 0.8333, 0.4903], ["C", 0.5, 0.3333, 0.4903], ["C", 0.6667, 0.6667, 0.4903], ["C", 0.8333, 0.0, 0.4903], ["C", 0.6667, 0.1667, 0.4903], ["C", 0.8333, 0.5, 0.4903], ["C", 0.0, 0.8333, 0.4903], ["C", 0.0, 0.3333, 0.4903], ["Si", 0.1667, 0.6667, 0.4477], ["Si", 0.3333, 0.0, 0.4477], ["Si", 0.1667, 0.1667, 0.4477], ["Si", 0.3333, 0.5, 0.4477], ["Si", 0.5, 0.8333, 0.4477], ["Si", 0.5, 0.3333, 0.4477], ["Si", 0.6667, 0.6667, 0.4477], ["Si", 0.8333, 0.0, 0.4477], ["Si", 0.6667, 0.1667, 0.4477], ["Si", 0.8333, 0.5, 0.4477], ["Si", 0.0, 0.8333, 0.4477], ["Si", 0.0, 0.3333, 0.4477], ["C", 1.0, 0.5, 0.4336], ["C", 0.1667, 0.8333, 0.4336], ["C", 0.0, 0.0, 0.4336], ["C", 0.1667, 0.3333, 0.4336], ["C", 0.3333, 0.6667, 0.4336], ["C", 0.3333, 0.1667, 0.4336], ["C", 0.5, 0.5, 0.4336], ["C", 0.6667, 0.8333, 0.4336], ["C", 0.5, 1.0, 0.4336], ["C", 0.6667, 0.3333, 0.4336], ["C", 0.8333, 0.6667, 0.4336], ["C", 0.8333, 0.1667, 0.4336], ["Si", 1.0, 0.5, 0.3909], ["Si", 0.1667, 0.8333, 0.3909], ["Si", 0.0, 0.0, 0.3909], ["Si", 0.1667, 0.3333, 0.3909], ["Si", 0.3333, 0.6667, 0.3909], ["Si", 0.3333, 0.1667, 0.3909], ["Si", 0.5, 0.5, 0.3909], ["Si", 0.6667, 0.8333, 0.3909], ["Si", 0.5, 1.0, 0.3909], ["Si", 0.6667, 0.3333, 0.3909], ["Si", 0.8333, 0.6667, 0.3909], ["Si", 0.8333, 0.1667, 0.3909], ["C", 0.1667, 0.6667, 0.3767], ["C", 0.3333, 0.0, 0.3767], ["C", 0.1667, 0.1667, 0.3767], ["C", 0.3333, 0.5, 0.3767], ["C", 0.5, 0.8333, 0.3767], ["C", 0.5, 0.3333, 0.3767], ["C", 0.6667, 0.6667, 0.3767], ["C", 0.8333, 0.0, 0.3767], ["C", 0.6667, 0.1667, 0.3767], ["C", 0.8333, 0.5, 0.3767], ["C", 0.0, 0.8333, 0.3767], ["C", 0.0, 0.3333, 0.3767], ["H", 0.1667, 0.6667, 0.3526], ["H", 0.3333, 0.0, 0.3526], ["H", 0.1667, 0.1667, 0.3526], ["H", 0.3333, 0.5, 0.3526], ["H", 0.5, 0.8333, 0.3526], ["H", 0.5, 0.3333, 0.3526], ["H", 0.6667, 0.6667, 0.3526], ["H", 0.8333, 0.0, 0.3526], ["H", 0.6667, 0.1667, 0.3526], ["H", 0.8333, 0.5, 0.3526], ["H", 0.0, 0.8333, 0.3526], ["H", 0.0, 0.3333, 0.3526], ["Si", 0.9999, 0.5028, 0.9996], ["Si", 0.1691, 0.8315, 0.0001], ["Si", 0.0011, 0.0025, 0.0013], ["Si", 0.1705, 0.3333, 0.9995], ["Si", 0.3328, 0.6652, 0.0005], ["Si", 0.3303, 0.1644, 0.0003], ["Si", 0.4985, 0.5018, 0.9997], ["Si", 0.6695, 0.8376, 0.0009], ["Si", 0.5026, 0.0047, 0.0004], ["Si", 0.668, 0.3349, 0.0004], ["Si", 0.8315, 0.6638, 0.9998], ["Si", 0.8333, 0.168, 0.0013], ["C", 0.1672, 0.6656, 0.0148], ["C", 0.3336, 0.0003, 0.0142], ["C", 0.1671, 0.1676, 0.0151], ["C", 0.333, 0.4999, 0.0147], ["C", 0.4995, 0.8344, 0.0136], ["C", 0.4993, 0.3336, 0.0131], ["C", 0.6665, 0.6676, 0.0138], ["C", 0.8355, 0.0027, 0.0155], ["C", 0.6682, 0.1695, 0.0151], ["C", 0.8335, 0.4999, 0.0148], ["C", 0.0003, 0.8331, 0.0131], ["C", 0.0028, 0.3356, 0.013], ["Si", 0.1667, 0.6663, 0.0569], ["Si", 0.3333, 1.0, 0.0568], ["Si", 0.1667, 0.1671, 0.0571], ["Si", 0.333, 0.4998, 0.0569], ["Si", 0.4996, 0.8334, 0.0566], ["Si", 0.4998, 0.3334, 0.0564], ["Si", 0.6666, 0.6666, 0.0566], ["Si", 0.8338, 0.0005, 0.0573], ["Si", 0.667, 0.1673, 0.0572], ["Si", 0.8334, 0.4999, 0.0569], ["Si", 1.0, 0.8331, 0.0564], ["Si", 0.0009, 0.3341, 0.0563], ["C", 0.1667, 0.5, 0.0709], ["C", 0.3333, 0.8333, 0.0709], ["C", 0.1667, 1.0, 0.0709], ["C", 0.3333, 0.3333, 0.0709], ["C", 0.5, 0.6667, 0.0709], ["C", 0.5, 0.1667, 0.0709], ["C", 0.6667, 0.5, 0.0709], ["C", 0.8333, 0.8333, 0.0709], ["C", 0.6667, 1.0, 0.0709], ["C", 0.8333, 0.3333, 0.0709], ["C", 0.0, 0.6667, 0.0709], ["C", 0.0, 0.1667, 0.0709], ["Si", 0.1667, 0.5, 0.1136], ["Si", 0.3333, 0.8333, 0.1136], ["Si", 0.1667, 1.0, 0.1136], ["Si", 0.3333, 0.3333, 0.1136], ["Si", 0.5, 0.6667, 0.1136], ["Si", 0.5, 0.1667, 0.1136], ["Si", 0.6667, 0.5, 0.1136], ["Si", 0.8333, 0.8333, 0.1136], ["Si", 0.6667, 1.0, 0.1136], ["Si", 0.8333, 0.3333, 0.1136], ["Si", 0.0, 0.6667, 0.1136], ["Si", 0.0, 0.1667, 0.1136], ["C", 0.1667, 0.6667, 0.1278], ["C", 0.3333, 0.0, 0.1278], ["C", 0.1667, 0.1667, 0.1278], ["C", 0.3333, 0.5, 0.1278], ["C", 0.5, 0.8333, 0.1278], ["C", 0.5, 0.3333, 0.1278], ["C", 0.6667, 0.6667, 0.1278], ["C", 0.8333, 0.0, 0.1278], ["C", 0.6667, 0.1667, 0.1278], ["C", 0.8333, 0.5, 0.1278], ["C", 0.0, 0.8333, 0.1278], ["C", 0.0, 0.3333, 0.1278], ["Si", 0.1667, 0.6667, 0.1704], ["Si", 0.3333, 0.0, 0.1704], ["Si", 0.1667, 0.1667, 0.1704], ["Si", 0.3333, 0.5, 0.1704], ["Si", 0.5, 0.8333, 0.1704], ["Si", 0.5, 0.3333, 0.1704], ["Si", 0.6667, 0.6667, 0.1704], ["Si", 0.8333, 0.0, 0.1704], ["Si", 0.6667, 0.1667, 0.1704], ["Si", 0.8333, 0.5, 0.1704], ["Si", 0.0, 0.8333, 0.1704], ["Si", 0.0, 0.3333, 0.1704], ["C", 1.0, 0.5, 0.1844], ["C", 0.1667, 0.8333, 0.1844], ["C", 0.0, 0.0, 0.1844], ["C", 0.1667, 0.3333, 0.1844], ["C", 0.3333, 0.6667, 0.1844], ["C", 0.3333, 0.1667, 0.1844], ["C", 0.5, 0.5, 0.1844], ["C", 0.6667, 0.8333, 0.1844], ["C", 0.5, 1.0, 0.1844], ["C", 0.6667, 0.3333, 0.1844], ["C", 0.8333, 0.6667, 0.1844], ["C", 0.8333, 0.1667, 0.1844], ["Si", 1.0, 0.5, 0.2271], ["Si", 0.1667, 0.8333, 0.2271], ["Si", 0.0, 0.0, 0.2271], ["Si", 0.1667, 0.3333, 0.2271], ["Si", 0.3333, 0.6667, 0.2271], ["Si", 0.3333, 0.1667, 0.2271], ["Si", 0.5, 0.5, 0.2271], ["Si", 0.6667, 0.8333, 0.2271], ["Si", 0.5, 1.0, 0.2271], ["Si", 0.6667, 0.3333, 0.2271], ["Si", 0.8333, 0.6667, 0.2271], ["Si", 0.8333, 0.1667, 0.2271], ["C", 0.1667, 0.6667, 0.2414], ["C", 0.3333, 0.0, 0.2414], ["C", 0.1667, 0.1667, 0.2414], ["C", 0.3333, 0.5, 0.2414], ["C", 0.5, 0.8333, 0.2414], ["C", 0.5, 0.3333, 0.2414], ["C", 0.6667, 0.6667, 0.2414], ["C", 0.8333, 0.0, 0.2414], ["C", 0.6667, 0.1667, 0.2414], ["C", 0.8333, 0.5, 0.2414], ["C", 0.0, 0.8333, 0.2414], ["C", 0.0, 0.3333, 0.2414], ["H", 0.1667, 0.6667, 0.2655], ["H", 0.3333, 0.0, 0.2655], ["H", 0.1667, 0.1667, 0.2655], ["H", 0.3333, 0.5, 0.2655], ["H", 0.5, 0.8333, 0.2655], ["H", 0.5, 0.3333, 0.2655], ["H", 0.6667, 0.6667, 0.2655], ["H", 0.8333, 0.0, 0.2655], ["H", 0.6667, 0.1667, 0.2655], ["H", 0.8333, 0.5, 0.2655], ["H", 0.0, 0.8333, 0.2655], ["H", 0.0, 0.3333, 0.2655], ["O", 0.9295, 0.1749, 0.7802], ["Ta", 0.3566, 0.5115, 0.9317], ["O", 0.3527, 0.6928, 0.6578], ["O", 0.4174, 0.9191, 0.7981], ["O", 0.6883, 0.8633, 0.965], ["O", 0.8985, 0.9225, 0.8036], ["O", 0.9565, 0.4256, 0.7054], ["O", 0.7942, 0.3384, 0.9153], ["O", 0.3221, 0.6496, 0.9631], ["O", 0.1007, 0.0845, 0.8454], ["O", 0.4911, 0.1449, 0.9084], ["O", 0.9985, 0.5176, 0.9627], ["Ta", 0.8243, 0.5155, 0.9316], ["O", 0.6764, 0.3374, 0.963], ["O", 0.0169, 0.3783, 0.8268], ["O", 0.1882, 0.3288, 0.9622], ["O", 0.349, 0.6691, 0.8366], ["O", 0.7621, 0.9058, 0.7436], ["Ta", 0.3985, 0.323, 0.7656], ["Ta", 0.1441, 0.0861, 0.6884], ["O", 0.548, 0.099, 0.7088], ["Ta", 0.1703, 0.1569, 0.9349], ["O", 0.5111, 0.8363, 0.7061], ["Ta", 0.9903, 0.2982, 0.6822], ["O", 0.6597, 0.6706, 0.7092], ["O", 0.1799, 0.8738, 0.8524], ["Ta", 0.8413, 0.7734, 0.727], ["O", 0.3856, 0.1637, 0.7862], ["O", 0.3111, 0.8232, 0.9101], ["Hf", 0.7821, 0.5176, 0.7883], ["Hf", 0.3296, 0.9737, 0.8822], ["O", 0.6861, 0.3062, 0.813], ["Ta", 0.2553, 0.2199, 0.8646], ["O", 0.7112, 0.0708, 0.8179], ["O", 0.2721, 0.3796, 0.781], ["O", 0.0117, 0.9532, 0.7159], ["O", 0.974, 0.4737, 0.6534], ["O", 0.5962, 0.8027, 0.7984], ["O", 0.021, 0.0146, 0.6547], ["O", 0.8327, 0.6953, 0.7636], ["O", 0.4876, 0.011, 0.6552], ["O", 0.2943, 0.0447, 0.7004], ["O", 0.0044, 0.021, 0.964], ["Ta", 0.777, 0.9702, 0.7852], ["O", 0.8305, 0.6365, 0.6546], ["O", 0.1779, 0.8161, 0.9639], ["Ta", 0.6642, 0.0215, 0.723], ["O", 0.6583, 0.0662, 0.7623], ["Hf", 0.3439, 0.8843, 0.6879], ["Ta", 0.7105, 0.7181, 0.8878], ["O", 0.9994, 0.14, 0.9165], ["O", 0.5177, 0.0315, 0.9643], ["O", 0.1486, 0.3547, 0.653], ["O", 0.3047, 0.1527, 0.9636], ["O", 0.864, 0.7807, 0.8627], ["O", 0.8123, 0.8457, 0.9175], ["O", 0.8482, 0.1815, 0.653], ["O", 0.3308, 0.1946, 0.6562], ["Ta", 0.5207, 0.8405, 0.8335], ["O", 0.8901, 0.6301, 0.8213], ["O", 0.4956, 0.5117, 0.6554], ["O", 0.6847, 0.407, 0.7088], ["O", 0.2062, 0.6156, 0.7835], ["O", 0.1209, 0.238, 0.7021], ["O", 0.1194, 0.8441, 0.788], ["Ta", 0.1727, 0.6773, 0.934], ["O", 0.2719, 0.8179, 0.7315], ["O", 0.8241, 0.1603, 0.9643], ["O", 0.5021, 0.6249, 0.9063], ["Hf", 0.0106, 0.8451, 0.8282], ["O", 0.2934, 0.3285, 0.909], ["O", 0.1994, 0.5288, 0.9161], ["Hf", 0.5018, 0.2425, 0.6902], ["O", 0.4826, 0.5063, 0.9632], ["O", 0.1827, 0.8326, 0.6572], ["Hf", 0.2238, 0.4813, 0.8139], ["Ta", 0.2526, 0.8009, 0.7733], ["O", 0.3987, 0.1775, 0.8512], ["O", 0.7076, 0.5457, 0.9041], ["O", 0.6647, 0.3377, 0.6554], ["Ta", 0.6344, 0.1659, 0.9326], ["O", 0.6269, 0.8085, 0.8625], ["O", 0.0028, 0.6446, 0.9134], ["O", 0.9317, 0.6739, 0.7089], ["O", 0.6766, 0.8369, 0.6538], ["Hf", 0.5318, 0.688, 0.6788], ["Ta", 0.8579, 0.2749, 0.8018], ["Ta", 0.8208, 0.0104, 0.9366], ["O", 0.4053, 0.3042, 0.7236], ["Hf", 0.4995, 0.1226, 0.8176], ["O", 0.6885, 0.0365, 0.9139], ["Ta", 0.8477, 0.5081, 0.6846], ["O", 0.209, 0.0659, 0.9018], ["O", 0.8216, 0.6404, 0.9635], ["O", 0.8877, 0.4196, 0.774], ["O", 0.4884, 0.9883, 0.8539], ["O", 0.5726, 0.4635, 0.7795], ["O", 0.8456, 0.1414, 0.7079], ["O", 0.294, 0.3888, 0.8455]]}, "structure_after_r2scan": {"lattice_angstrom": [[9.228, 5.328, 0.0], [-9.228, 5.328, 0.0], [0.0, 0.0, 44.34]], "sites_fractional": [["Si", 0.9962, 0.4972, 0.6161], ["Si", 0.1681, 0.8331, 0.6198], ["Si", 0.0028, 0.0014, 0.6175], ["Si", 0.1638, 0.3379, 0.6171], ["Si", 0.3346, 0.6707, 0.6197], ["Si", 0.3322, 0.1713, 0.6186], ["Si", 0.4984, 0.5006, 0.6179], ["Si", 0.6692, 0.8351, 0.6169], ["Si", 0.4984, 0.0035, 0.6187], ["Si", 0.6664, 0.3336, 0.6173], ["Si", 0.8315, 0.6606, 0.6183], ["Si", 0.8349, 0.1692, 0.6163], ["C", 0.167, 0.6669, 0.6049], ["C", 0.3313, 0.0025, 0.6046], ["C", 0.1668, 0.1702, 0.604], ["C", 0.333, 0.5035, 0.6043], ["C", 0.5006, 0.8365, 0.6045], ["C", 0.4995, 0.3344, 0.6042], ["C", 0.6672, 0.6665, 0.6039], ["C", 0.8358, 0.0014, 0.6039], ["C", 0.6658, 0.1667, 0.604], ["C", 0.8313, 0.498, 0.6024], ["C", 1.0, 0.8319, 0.6054], ["C", 0.9988, 0.3339, 0.6018], ["Si", 0.1672, 0.6668, 0.5618], ["Si", 0.3327, 0.0004, 0.5618], ["Si", 0.1669, 0.1673, 0.5614], ["Si", 0.3332, 0.5011, 0.5616], ["Si", 0.4996, 0.8337, 0.5617], ["Si", 0.4998, 0.3334, 0.5614], ["Si", 0.6668, 0.6662, 0.5614], ["Si", 0.8339, 0.0001, 0.5611], ["Si", 0.6663, 0.1665, 0.5613], ["Si", 0.8326, 0.4994, 0.5607], ["Si", 0.0001, 0.8327, 0.5619], ["Si", 0.9998, 0.3334, 0.5604], ["C", 0.1667, 0.5, 0.5472], ["C", 0.3333, 0.8333, 0.5472], ["C", 0.1667, 1.0, 0.5472], ["C", 0.3333, 0.3333, 0.5472], ["C", 0.5, 0.6667, 0.5472], ["C", 0.5, 0.1667, 0.5472], ["C", 0.6667, 0.5, 0.5472], ["C", 0.8333, 0.8333, 0.5472], ["C", 0.6667, 1.0, 0.5472], ["C", 0.8333, 0.3333, 0.5472], ["C", 0.0, 0.6667, 0.5472], ["C", 0.0, 0.1667, 0.5472], ["Si", 0.1667, 0.5, 0.5045], ["Si", 0.3333, 0.8333, 0.5045], ["Si", 0.1667, 1.0, 0.5045], ["Si", 0.3333, 0.3333, 0.5045], ["Si", 0.5, 0.6667, 0.5045], ["Si", 0.5, 0.1667, 0.5045], ["Si", 0.6667, 0.5, 0.5045], ["Si", 0.8333, 0.8333, 0.5045], ["Si", 0.6667, 1.0, 0.5045], ["Si", 0.8333, 0.3333, 0.5045], ["Si", 0.0, 0.6667, 0.5045], ["Si", 0.0, 0.1667, 0.5045], ["C", 0.1667, 0.6667, 0.4903], ["C", 0.3333, 0.0, 0.4903], ["C", 0.1667, 0.1667, 0.4903], ["C", 0.3333, 0.5, 0.4903], ["C", 0.5, 0.8333, 0.4903], ["C", 0.5, 0.3333, 0.4903], ["C", 0.6667, 0.6667, 0.4903], ["C", 0.8333, 0.0, 0.4903], ["C", 0.6667, 0.1667, 0.4903], ["C", 0.8333, 0.5, 0.4903], ["C", 0.0, 0.8333, 0.4903], ["C", 0.0, 0.3333, 0.4903], ["Si", 0.1667, 0.6667, 0.4477], ["Si", 0.3333, 0.0, 0.4477], ["Si", 0.1667, 0.1667, 0.4477], ["Si", 0.3333, 0.5, 0.4477], ["Si", 0.5, 0.8333, 0.4477], ["Si", 0.5, 0.3333, 0.4477], ["Si", 0.6667, 0.6667, 0.4477], ["Si", 0.8333, 0.0, 0.4477], ["Si", 0.6667, 0.1667, 0.4477], ["Si", 0.8333, 0.5, 0.4477], ["Si", 0.0, 0.8333, 0.4477], ["Si", 0.0, 0.3333, 0.4477], ["C", 1.0, 0.5, 0.4336], ["C", 0.1667, 0.8333, 0.4336], ["C", 0.0, 0.0, 0.4336], ["C", 0.1667, 0.3333, 0.4336], ["C", 0.3333, 0.6667, 0.4336], ["C", 0.3333, 0.1667, 0.4336], ["C", 0.5, 0.5, 0.4336], ["C", 0.6667, 0.8333, 0.4336], ["C", 0.5, 1.0, 0.4336], ["C", 0.6667, 0.3333, 0.4336], ["C", 0.8333, 0.6667, 0.4336], ["C", 0.8333, 0.1667, 0.4336], ["Si", 1.0, 0.5, 0.3909], ["Si", 0.1667, 0.8333, 0.3909], ["Si", 0.0, 0.0, 0.3909], ["Si", 0.1667, 0.3333, 0.3909], ["Si", 0.3333, 0.6667, 0.3909], ["Si", 0.3333, 0.1667, 0.3909], ["Si", 0.5, 0.5, 0.3909], ["Si", 0.6667, 0.8333, 0.3909], ["Si", 0.5, 1.0, 0.3909], ["Si", 0.6667, 0.3333, 0.3909], ["Si", 0.8333, 0.6667, 0.3909], ["Si", 0.8333, 0.1667, 0.3909], ["C", 0.1667, 0.6667, 0.3767], ["C", 0.3333, 0.0, 0.3767], ["C", 0.1667, 0.1667, 0.3767], ["C", 0.3333, 0.5, 0.3767], ["C", 0.5, 0.8333, 0.3767], ["C", 0.5, 0.3333, 0.3767], ["C", 0.6667, 0.6667, 0.3767], ["C", 0.8333, 0.0, 0.3767], ["C", 0.6667, 0.1667, 0.3767], ["C", 0.8333, 0.5, 0.3767], ["C", 0.0, 0.8333, 0.3767], ["C", 0.0, 0.3333, 0.3767], ["H", 0.1667, 0.6667, 0.3526], ["H", 0.3333, 0.0, 0.3526], ["H", 0.1667, 0.1667, 0.3526], ["H", 0.3333, 0.5, 0.3526], ["H", 0.5, 0.8333, 0.3526], ["H", 0.5, 0.3333, 0.3526], ["H", 0.6667, 0.6667, 0.3526], ["H", 0.8333, 0.0, 0.3526], ["H", 0.6667, 0.1667, 0.3526], ["H", 0.8333, 0.5, 0.3526], ["H", 0.0, 0.8333, 0.3526], ["H", 0.0, 0.3333, 0.3526], ["Si", 0.9989, 0.5003, 0.9998], ["Si", 0.1685, 0.8294, 0.0], ["Si", 0.9998, 0.9995, 0.0014], ["Si", 0.1694, 0.3308, 0.9997], ["Si", 0.3318, 0.6628, 0.0004], ["Si", 0.3301, 0.162, 0.0007], ["Si", 0.4975, 0.4999, 0.9996], ["Si", 0.6697, 0.8345, 0.0002], ["Si", 0.5018, 0.0024, 0.0001], ["Si", 0.6671, 0.3323, 0.0004], ["Si", 0.8307, 0.6616, 0.9999], ["Si", 0.8321, 0.165, 0.0006], ["C", 0.1665, 0.6637, 0.0147], ["C", 0.3332, 0.9979, 0.0142], ["C", 0.1662, 0.1651, 0.015], ["C", 0.3321, 0.498, 0.0147], ["C", 0.4998, 0.8324, 0.013], ["C", 0.4988, 0.3319, 0.013], ["C", 0.6659, 0.6655, 0.0137], ["C", 0.8344, 0.0003, 0.0151], ["C", 0.6677, 0.1672, 0.0148], ["C", 0.8325, 0.4976, 0.0148], ["C", 0.9998, 0.8311, 0.013], ["C", 0.0014, 0.3328, 0.0126], ["Si", 0.1665, 0.6659, 0.0569], ["Si", 0.3332, 0.9994, 0.0567], ["Si", 0.1665, 0.1666, 0.0571], ["Si", 0.3328, 0.4995, 0.0569], ["Si", 0.4997, 0.8331, 0.0563], ["Si", 0.4998, 0.3332, 0.0564], ["Si", 0.6663, 0.6663, 0.0565], ["Si", 0.8335, 0.0001, 0.0572], ["Si", 0.667, 0.1669, 0.057], ["Si", 0.8332, 0.4994, 0.0569], ["Si", 0.9999, 0.8327, 0.0564], ["Si", 0.0005, 0.3334, 0.0563], ["C", 0.1667, 0.5, 0.0709], ["C", 0.3333, 0.8333, 0.0709], ["C", 0.1667, 1.0, 0.0709], ["C", 0.3333, 0.3333, 0.0709], ["C", 0.5, 0.6667, 0.0709], ["C", 0.5, 0.1667, 0.0709], ["C", 0.6667, 0.5, 0.0709], ["C", 0.8333, 0.8333, 0.0709], ["C", 0.6667, 1.0, 0.0709], ["C", 0.8333, 0.3333, 0.0709], ["C", 0.0, 0.6667, 0.0709], ["C", 0.0, 0.1667, 0.0709], ["Si", 0.1667, 0.5, 0.1136], ["Si", 0.3333, 0.8333, 0.1136], ["Si", 0.1667, 1.0, 0.1136], ["Si", 0.3333, 0.3333, 0.1136], ["Si", 0.5, 0.6667, 0.1136], ["Si", 0.5, 0.1667, 0.1136], ["Si", 0.6667, 0.5, 0.1136], ["Si", 0.8333, 0.8333, 0.1136], ["Si", 0.6667, 1.0, 0.1136], ["Si", 0.8333, 0.3333, 0.1136], ["Si", 0.0, 0.6667, 0.1136], ["Si", 0.0, 0.1667, 0.1136], ["C", 0.1667, 0.6667, 0.1278], ["C", 0.3333, 0.0, 0.1278], ["C", 0.1667, 0.1667, 0.1278], ["C", 0.3333, 0.5, 0.1278], ["C", 0.5, 0.8333, 0.1278], ["C", 0.5, 0.3333, 0.1278], ["C", 0.6667, 0.6667, 0.1278], ["C", 0.8333, 0.0, 0.1278], ["C", 0.6667, 0.1667, 0.1278], ["C", 0.8333, 0.5, 0.1278], ["C", 0.0, 0.8333, 0.1278], ["C", 0.0, 0.3333, 0.1278], ["Si", 0.1667, 0.6667, 0.1704], ["Si", 0.3333, 0.0, 0.1704], ["Si", 0.1667, 0.1667, 0.1704], ["Si", 0.3333, 0.5, 0.1704], ["Si", 0.5, 0.8333, 0.1704], ["Si", 0.5, 0.3333, 0.1704], ["Si", 0.6667, 0.6667, 0.1704], ["Si", 0.8333, 0.0, 0.1704], ["Si", 0.6667, 0.1667, 0.1704], ["Si", 0.8333, 0.5, 0.1704], ["Si", 0.0, 0.8333, 0.1704], ["Si", 0.0, 0.3333, 0.1704], ["C", 1.0, 0.5, 0.1844], ["C", 0.1667, 0.8333, 0.1844], ["C", 0.0, 0.0, 0.1844], ["C", 0.1667, 0.3333, 0.1844], ["C", 0.3333, 0.6667, 0.1844], ["C", 0.3333, 0.1667, 0.1844], ["C", 0.5, 0.5, 0.1844], ["C", 0.6667, 0.8333, 0.1844], ["C", 0.5, 1.0, 0.1844], ["C", 0.6667, 0.3333, 0.1844], ["C", 0.8333, 0.6667, 0.1844], ["C", 0.8333, 0.1667, 0.1844], ["Si", 1.0, 0.5, 0.2271], ["Si", 0.1667, 0.8333, 0.2271], ["Si", 0.0, 0.0, 0.2271], ["Si", 0.1667, 0.3333, 0.2271], ["Si", 0.3333, 0.6667, 0.2271], ["Si", 0.3333, 0.1667, 0.2271], ["Si", 0.5, 0.5, 0.2271], ["Si", 0.6667, 0.8333, 0.2271], ["Si", 0.5, 1.0, 0.2271], ["Si", 0.6667, 0.3333, 0.2271], ["Si", 0.8333, 0.6667, 0.2271], ["Si", 0.8333, 0.1667, 0.2271], ["C", 0.1667, 0.6667, 0.2414], ["C", 0.3333, 0.0, 0.2414], ["C", 0.1667, 0.1667, 0.2414], ["C", 0.3333, 0.5, 0.2414], ["C", 0.5, 0.8333, 0.2414], ["C", 0.5, 0.3333, 0.2414], ["C", 0.6667, 0.6667, 0.2414], ["C", 0.8333, 0.0, 0.2414], ["C", 0.6667, 0.1667, 0.2414], ["C", 0.8333, 0.5, 0.2414], ["C", 0.0, 0.8333, 0.2414], ["C", 0.0, 0.3333, 0.2414], ["H", 0.1667, 0.6667, 0.2655], ["H", 0.3333, 0.0, 0.2655], ["H", 0.1667, 0.1667, 0.2655], ["H", 0.3333, 0.5, 0.2655], ["H", 0.5, 0.8333, 0.2655], ["H", 0.5, 0.3333, 0.2655], ["H", 0.6667, 0.6667, 0.2655], ["H", 0.8333, 0.0, 0.2655], ["H", 0.6667, 0.1667, 0.2655], ["H", 0.8333, 0.5, 0.2655], ["H", 0.0, 0.8333, 0.2655], ["H", 0.0, 0.3333, 0.2655], ["O", 0.9315, 0.1354, 0.7814], ["Ta", 0.3482, 0.5013, 0.9322], ["O", 0.3536, 0.6914, 0.6575], ["O", 0.4131, 0.9084, 0.7953], ["O", 0.6924, 0.8551, 0.9639], ["O", 0.8864, 0.8703, 0.8029], ["O", 0.9546, 0.4056, 0.7041], ["O", 0.7931, 0.3335, 0.9152], ["O", 0.318, 0.6439, 0.963], ["O", 0.0691, 0.0458, 0.8468], ["O", 0.4928, 0.136, 0.9069], ["O", 0.9964, 0.5134, 0.9628], ["Ta", 0.8217, 0.5094, 0.9326], ["O", 0.6754, 0.3329, 0.9628], ["O", 0.997, 0.3526, 0.8227], ["O", 0.1867, 0.3237, 0.9622], ["O", 0.3399, 0.6556, 0.8339], ["O", 0.7601, 0.8798, 0.7438], ["Ta", 0.3887, 0.311, 0.7644], ["Ta", 0.149, 0.0712, 0.6881], ["O", 0.5611, 0.0928, 0.71], ["Ta", 0.1708, 0.1503, 0.9357], ["O", 0.5114, 0.8241, 0.7071], ["Ta", 0.9902, 0.2777, 0.6829], ["O", 0.6697, 0.6606, 0.7063], ["O", 0.1682, 0.8502, 0.8541], ["Ta", 0.8445, 0.7542, 0.7264], ["O", 0.3557, 0.1414, 0.7837], ["O", 0.309, 0.8152, 0.91], ["Hf", 0.774, 0.4789, 0.786], ["Hf", 0.3255, 0.9636, 0.8821], ["O", 0.6654, 0.2617, 0.8103], ["Ta", 0.2207, 0.1895, 0.8648], ["O", 0.7141, 0.0305, 0.8189], ["O", 0.2711, 0.3802, 0.7795], ["O", 0.0154, 0.935, 0.7151], ["O", 0.9774, 0.4784, 0.6526], ["O", 0.5822, 0.7747, 0.797], ["O", 0.0216, 0.0115, 0.6548], ["O", 0.8256, 0.6551, 0.761], ["O", 0.488, 0.0109, 0.6557], ["O", 0.3035, 0.0356, 0.7004], ["O", 0.002, 0.0153, 0.9637], ["Ta", 0.7744, 0.9324, 0.7861], ["O", 0.8271, 0.6297, 0.6544], ["O", 0.1764, 0.8131, 0.9637], ["Ta", 0.667, 0.0065, 0.7241], ["O", 0.6743, 0.0576, 0.7637], ["Hf", 0.3427, 0.8699, 0.6868], ["Ta", 0.6953, 0.6996, 0.8875], ["O", 0.0014, 0.1344, 0.9156], ["O", 0.5156, 0.0269, 0.9638], ["O", 0.1461, 0.3479, 0.6534], ["O", 0.3063, 0.1483, 0.9638], ["O", 0.8256, 0.7213, 0.8587], ["O", 0.8147, 0.8462, 0.9126], ["O", 0.8467, 0.1791, 0.653], ["O", 0.3308, 0.185, 0.6562], ["Ta", 0.516, 0.8279, 0.8318], ["O", 0.8956, 0.5883, 0.8182], ["O", 0.4927, 0.5075, 0.6547], ["O", 0.6886, 0.3937, 0.7088], ["O", 0.1884, 0.5975, 0.7816], ["O", 0.1272, 0.223, 0.7024], ["O", 0.1131, 0.8271, 0.7881], ["Ta", 0.1686, 0.6715, 0.9342], ["O", 0.2646, 0.8015, 0.7301], ["O", 0.8217, 0.1536, 0.9634], ["O", 0.492, 0.6111, 0.9057], ["Hf", 0.9952, 0.7979, 0.829], ["O", 0.2887, 0.3194, 0.9095], ["O", 0.1924, 0.5207, 0.9163], ["Hf", 0.508, 0.23, 0.6899], ["O", 0.4801, 0.5029, 0.9631], ["O", 0.1831, 0.8327, 0.6568], ["Hf", 0.2072, 0.4653, 0.8129], ["Ta", 0.2439, 0.7846, 0.7718], ["O", 0.3694, 0.1565, 0.8501], ["O", 0.6976, 0.5354, 0.9069], ["O", 0.665, 0.3333, 0.6548], ["Ta", 0.6349, 0.1599, 0.9322], ["O", 0.6138, 0.7911, 0.8617], ["O", 0.9992, 0.6398, 0.9133], ["O", 0.9406, 0.6616, 0.7074], ["O", 0.6727, 0.8305, 0.6538], ["Hf", 0.5323, 0.68, 0.6788], ["Ta", 0.8399, 0.2295, 0.7985], ["Ta", 0.8223, 0.0031, 0.9356], ["O", 0.409, 0.2956, 0.7229], ["Hf", 0.4665, 0.1031, 0.8158], ["O", 0.6888, 0.0304, 0.9134], ["Ta", 0.8483, 0.4977, 0.683], ["O", 0.2036, 0.0538, 0.9025], ["O", 0.8219, 0.6392, 0.9636], ["O", 0.8632, 0.3693, 0.7697], ["O", 0.4741, 0.9747, 0.8511], ["O", 0.5646, 0.4343, 0.7806], ["O", 0.8466, 0.1113, 0.7069], ["O", 0.2546, 0.3553, 0.8447]]}, "definitions": "The barrier for holes is the channel's valence edge less the insulator's, and that for electrons is the insulator's conduction edge less the channel's. By our own rule, the glass's valence edge passes over one filled level for every 20 anions, which in oxides usually puts it 0.2 to 0.7 eV under the highest, and with nitrogen can put it further. Its conduction edge passes over up to as many empty levels that are spread over fewer than ten atoms.", "run_times": ["r²SCAN and HSE06 on the channel's crystal (8 atoms): 8 s on 16 vCPUs (Intel Xeon).", "melt, quench and vibrations of the glass with PET-MAD, 6 runs (97 atoms): 1,628 to 2,008 s each on 4 vCPUs (AMD EPYC).", "r²SCAN relaxation of the glass in the DFT code, 6 runs (97 atoms): 129 to 604 s each on 16 vCPUs (AMD EPYC, Intel Xeon).", "levels of the glass in the DFT code, once with HSE06 and twice with dielectric-dependent PBE0, 6 runs (97 atoms): 219 to 440 s each on 16 vCPUs (AMD EPYC, Intel Xeon).", "melt and quench of the insulator on the channel with PET-MAD, 10 runs (267 atoms): 796 to 1,703 s each on 16 vCPUs (AMD EPYC, Intel Xeon).", "r²SCAN relaxation of the stack in the DFT code, 10 runs (363 atoms): 276 to 622 s each on 16 vCPUs (AMD EPYC, Intel Xeon)."]}